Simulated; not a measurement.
{"formula": "BaNiF5", "space_group": "P2_12_12_1", "property": "piezoelectric response", "method": {"name": "r²SCAN+U (U = 2.4 eV on Ni), from the Berry phases and stresses of strained cells, the Born charges and the vibrations at Γ, at 0 K, with those charges from Berry phases, and with the electronic permittivity in HSE06, in its magnetic order", "program": "dft", "known_error": "In our tests of r²SCAN on three crystals like wurtzite, d₃₃ was 2 to 20% from the measured one, and a soft crystal's coefficients, or those whose electrons' and atoms' parts largely cancel, can be much further off; none of those tests was on a magnet."}, "notes": ["Perturbation theory here doesn't take r²SCAN with spin, so the electronic permittivity, on which k² and g rest in part, is HSE06's. In our tests HSE06's electronic permittivity was 5% below the measured one in MnO, and 7 to 25% below PBEsol+U's in four oxides.", "The coefficients are the independent ones of one domain, in Voigt's notation, with x along a and y in the plane of a and b. e is for a held strain, and d for a free crystal. Both change sign in the inverted crystal.", "The remaining notes are on the crystal's structure and ground state.", "In our tests on five chlorides and bromides, the gap in r²SCAN with a U was up to 1.5 eV too narrow. We have tested no fluoride, whose gap may be several eV too narrow.", "r²SCAN+U can choose the wrong magnetic order, or give one to a crystal that really has none."], "structure": {"cell": {"a": 4.801, "b": 5.72, "c": 13.809}, "sites": [["Ba", "4a", 0.2295, 0.1433, 0.1599], ["Ni", "4a", 0.1562, 0.1313, 0.4166], ["F", "4a", 0.0055, 0.8983, 0.4859], ["F", "4a", 0.0451, 0.8737, -0.0009], ["F", "4a", 0.1402, 0.6343, 0.1645], ["F", "4a", 0.1892, 0.1038, 0.8269], ["F", "4a", 0.208, 0.6298, 0.844]], "relaxed_in": "r²SCAN+U (U = 2.4 eV on Ni)", "starting_structure": "a guess, made by putting other elements into another crystal's structure, and relaxing or resizing it with learned potentials"}, "values": {"largest_longitudinal_e_C_per_m2": 0.08, "largest_longitudinal_d_pC_per_N": 1.4, "largest_shear_d_pC_per_N": 3.3, "size_of_hydrostatic_d_pC_per_N": 0.0, "largest_longitudinal_g_mV_m_per_N": 19.6, "largest_thickness_coupling_k2_percent": 0.1, "largest_shear_thickness_coupling_k2_percent": 0.3, "largest_clamped_film_e31f_C_per_m2": 0.11, "largest_harvesting_figure_GPa": 0.16, "e_C_per_m2": {"e14": 0.1, "e25": 0.04, "e36": 0.07}, "d_pC_per_N": {"d14": 3.3, "d25": 2.0, "d36": 1.8}, "elastic_constants_GPa": {"C11": 65.9, "C12": 44.2, "C13": 29.5, "C22": 84.4, "C23": 44.0, "C33": 127, "C44": 31.0, "C55": 21.2, "C66": 37.6}}, "ground_state": {"method": "r²SCAN+U", "program": "dft", "energy_above_hull_meV_per_atom": 0, "magnetic_order": "ferromagnetic"}, "notes_on_the_results": {"notes": ["The longitudinal e is largest in size along (x, y, z) = (0.58, 0.58, 0.58), at +0.08 C/m². Of that, −0.06 comes from the electrons with the atoms held, and +0.14 from the atoms' shifts.", "A plate's most nearly longitudinal thickness vibration has a coupling k² of up to 0.1%, with the plate's normal along (x, y, z) = (0.64, 0.53, 0.56). Along it, the static permittivity with the cell held is 7.9, and the stiffness against stretching is 94 GPa. A shear thickness vibration's k² is up to 0.3%, with the normal along (x, y, z) = (0.69, 0.00, 0.73). Its motion is along (x, y, z) = (0.00, 1.00, 0.00), with an e of 0.08 C/m² in size and a stiffness at zero field of 34.1 GPa. The static permittivity along that normal is 7.9.", "In a film that its substrate holds in the plane, the transverse coefficient e₃₁,f, which is the charge on its faces for a stretch in the plane, is up to 0.11 C/m² in size, with the film's normal along (x, y, z) = (0.83, 0.43, 0.35). With that normal, e₃₁,f is −0.11 C/m² for a stretch along (x, y, z) = (−0.01, −0.61, 0.79), against 0.00 for one across that. Of the −0.11, +0.09 comes from the electrons with the atoms held, and −0.20 from the atoms' shifts. The harvesting figure e₃₁,f²/ε is up to 0.16 GPa, with the normal along (x, y, z) = (0.82, 0.45, 0.36), where the film's relative permittivity is 8.1.", "In size, the largest longitudinal d is 1.4 pC/N, along (x, y, z) = (0.58, 0.58, 0.58). The largest voltage coefficient g of a plate with electrodes on its faces, which is d over the free crystal's permittivity, both along its normal, is 19.6 mV m/N, along (x, y, z) = (0.58, 0.58, 0.58). The largest shear coefficient of any cut is 3.3 pC/N in size, with the field along a, and the shear in the plane normal to the field. The crystal isn't polar, so an equal pressure on all sides gives no polarisation.", "For comparison, the crystal was relaxed again and calculated wholly in PBEsol, with a U of 6.2 eV on Ni. Its volume there is 0.7% smaller. Its gap on the k-mesh is then 1.32 eV. That gives a largest longitudinal e of 0.09 C/m² and d of 1.6 pC/N. That relaxation, and any run in PBEsol with phonons or Berry phases, count in this record's times, but not in its values."]}, "run_times": {"this_property": ["r²SCAN+U finite-difference Γ-point phonons with their ground state (28 atoms, 72 k-points, spin-polarised): 21 min on 16 vCPUs (AMD EPYC).", "r²SCAN+U single point with Berry-phase polarisation, 50 runs (28 atoms, spin-polarised): from 49 s (126 k-points) to 2.4 min (168 k-points) on 16 vCPUs, summing to 81 min.", "HSE06 single point (28 atoms, 24 k-points, spin-polarised): 13 min on 16 vCPUs (AMD EPYC).", "HSE06 DFPT permittivity and Born charges with their ground state (28 atoms, 24 k-points, further k-points of its own for the field's response, spin-polarised): 8.7 min on 32 vCPUs (AMD EPYC).", "PBEsol+U single point, 2 runs (28 atoms, 24 k-points, spin-polarised): 24 to 32 s each on 4 vCPUs (AMD EPYC).", "PBEsol+U single point (28 atoms, 100 k-points, spin-polarised): 30 s on 16 vCPUs (AMD EPYC).", "PBEsol+U search for the lowest filling of the orbitals (28 atoms, 8 k-points, spin-polarised, light settings): 74 s on 4 vCPUs (AMD EPYC).", "PBEsol+U relaxation (28 atoms, 24 k-points, spin-polarised, 6 steps): 30 s on 16 vCPUs (AMD EPYC).", "PBEsol+U single point with band energies, 2 runs (28 atoms, 100 k-points, spin-polarised): 36 s (bands at 15 k-points) and 62 s (bands at 78 k-points) on 16 vCPUs (AMD EPYC).", "PBEsol+U DFPT Γ-point phonons, permittivity and Born charges with their ground state (28 atoms, 72 k-points, further k-points of its own for the field's response, spin-polarised): 9.3 min on 16 vCPUs (AMD EPYC).", "PBEsol+U single point with Berry-phase polarisation, 7 runs (28 atoms, 126 k-points, spin-polarised): 31 to 53 s each on 16 vCPUs (AMD EPYC), summing to 5.0 min.", "Together these used 40 vCPU-hours."]}}